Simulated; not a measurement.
{"subject": "A step of wet etching: the Si–O bond of Si(OH)₃–OSiH₃, attacked in water by H₃O⁺ (hydrolysis), with 4 further water molecules", "context": "The cluster is a free molecule that stands for one site of SiO₂, with no lattice to hold it. The etchant is met in acid baths. Clusters and etchants are crossed systematically, so this needn't be a workable etch, and one step's rate isn't a film's etch rate.", "cluster_smiles": "O[Si:1](O)(O)[O:2][SiH3]", "etchant_smiles": "[OH3+:3]", "numbered_atoms": "1 is the centre, 2 leaves it, and 3 or an atom like it attacks. Protons on N, O, S and halogens are free to move, so the names are of the starting forms.", "total_charge": 1, "method": {"search": "A learned potential (OrbMol-v2), with a correction for the solvent that we fitted to DFT, searched at random for the complexes, intermediates and saddles, with protons passing directly or by way of the other molecules. It kept only paths on which the named etchant breaks the named bond, though a water may bind the centre too, and which leave the cluster's other bonds whole. So an attack by another of the molecules, on another bond or on a capping group may be faster. Most of that search ran on a quicker network that we taught to copy the potential, which then refined the lowest. All structures are closed shells, so no path by way of radicals, or of the solid's own electrons and holes, was searched.", "structures_and_vibrations": "B3LYP-D4 in PySCF, in a C-PCM continuum of water with SMD's radii (but at least 2 Å for metals), then converged the lowest candidates, followed each saddle downhill to both its ends by relaxations in short steps, and gave the vibrations, by differences of its forces. Its basis is def2-SVP on H to F, and def2-TZVP on heavier atoms without the main groups' f functions, with diffuse functions on N, chalcogens and halogens. Every structure, vibration and energy here is from DFT or beyond. ", "energies": "Final energies are single points by PySCF, in the def2-TZVPD basis with density fitting, in SMD's continuum of water at 25 °C, with SMD18's radii for Br and I and at least 2 Å for each metal. Elements past Kr have def2's scalar-relativistic core potentials, and there is no other relativity, no spin–orbit coupling and no counterpoise correction. The second continuum is C-PCM, with 1.2 times the van der Waals radii (1.32 Å for H, and at least 2.4 Å for metals) and no surface tensions. The values in a vacuum are on the same structures. There most ions with two or more negative charges don't bind their last electrons, which only the basis holds in. CCSD(T) is a composite estimate of its basis limit in a vacuum, with ωB97M-V's solvation energy added: Hartree–Fock in quadruple zeta, MP2's correlation extrapolated from triple and quadruple zeta (both by PySCF), and Psi4's DLPNO-CCSD(T) less its local MP2 in triple zeta, with its normal cut-offs, but for a tight one on pairs and looser ones on triples. The bases are jun-cc-pV(n+d)Z for H, B to F and Al to Cl, cc-pwCVnZ for the d block, and aug-cc-pwCVnZ less its highest diffuse shell for the heavier p block, with core potentials from Cu on. The d block's outer cores and the heavier p block's d shells are correlated, and other cores are frozen. On 14 small reactions of ours, the local approximation was 0.014 eV (0.6% of their mean size) from canonical CCSD(T) on average, and at most 0.04 eV (3%), and bound every complex a little too weakly.", "charges_and_bond_orders": "Charges, Wiberg's bond orders (both in intrinsic atomic orbitals) and frontier levels are ωB97M-V's in SMD. Atoms are numbered by their lines in that point's own structure, and angles are in degrees.", "free_energies": "A free energy adds to each method's energy the zero-point and thermal terms of a rigid rotor and harmonic oscillator, with Grimme's free-rotor entropy for soft modes, at 1 mol/L. Each state is the lowest arrangement that was found for it, with no symmetry number or entropy of conformers, so values are for one bond. Changes of conformer and of hydrogen bonds, the moves of protons away from an intermediate's centre or within the reactants' and products' complexes, and a metal's uptake of water are all taken to be fast.", "barriers_and_rates": "The barrier is the largest rise in free energy along the path, from the separate reactants, their complex, or any intermediate that is reached before that rise's top. B3LYP-D4, with estimated thermal terms, judges which minima off the path are so reached. But where such a minimum seemed deep enough to raise the barrier, and its way in lay within about 30 kJ/mol of that top, ωB97M-V at 25 °C settles it for all methods. Every method's barrier is along the path that is lowest by ωB97M-V, which needn't be its own lowest. Rates are Eyring's, with no tunnelling or recrossing. The continuum is that of pure water at 25 °C at every temperature, which is a rough stand-in for a hot or concentrated bath, and its own entropy is counted in the energy. Bringing molecules together costs a gas's entropy here, so a barrier from the separate reactants probably grows too fast with temperature, by roughly 15 kJ/mol in 100 K, and these rates give no reliable activation energy."}, "known_errors": "These calculations missed their check against measurements, in every method. On 31 measured rates of molecules in water, ωB97M-V's barriers are 13 kJ/mol (17%) off on average, which is over a hundredfold in rate. It orders 49 of 53 clearly different pairs of molecules' rates rightly, but its differences are about as far off as the measured ones are large. Against 19 etch rates of Si, Ge and their compounds, each taken as one site's barrier, it's 27 kJ/mol (30%) off, and orders only 16 of 21 clear pairs rightly, so it doesn't predict selectivities. Its 22 activation energies are 30 kJ/mol (51%) too low on average. No molecule tested an oxidation, fluoride's attack on Si, or any bond of Si or Ge but Si–O, and nothing tested HfO₂, ZrO₂, a low-k film or any III–V compound but AlN. For Si–O bonds, ωB97M-V's barriers are 13 kJ/mol (19%) too high on average for four methylsiloxanes with H₃O⁺ and OH⁻, but 30 (30%) too low against six etch rates of silica. H₃O⁺ has to stay beside the bond, and one of its own few waters attacks, so its barrier is probably higher than in a bath. Water's own path also runs in such a bath, so a barrier above water's doesn't mean that this etchant slows the step. In our own tests, three new searches in place of the one, with an earlier and less thorough way of following them up, moved 102 barriers by 4 kJ/mol (6%) on average, 13 of them by over 10, and by at most 26. Converging and vibrating the structures again in a triple-zeta basis on every atom moved 21 smaller cases' barriers by 1.2 kJ/mol (1.4%) on average, and by at most 4. The forces leave out the grid's response. Adding it, on a finer grid, moved 34 structures' free energies by 0.3 kJ/mol on average (0.4% of a typical barrier), and by at most 3.", "separate_reactants": {"about": "The zero of every level is the cluster alone at 1 mol/L, and the etchant together with its waters at 1 mol/L, each in the continuum.", "cluster": {"centre": "Si2", "centre's_charge": 1.97, "centre's_neighbours": [{"atoms": "Si2–O5", "group": "O(Si), which leaves", "length_ang": 1.618, "bond_order": 0.72, "charge": -1.03, "hydrogen_bonds_accepted": 0}, {"atoms": "Si2–O1", "group": "OH", "length_ang": 1.633, "bond_order": 0.75, "charge": -0.91, "hydrogen_bonds_accepted": 0, "angle_from_the_leaving_atom": 112}, {"atoms": "Si2–O3", "group": "OH", "length_ang": 1.638, "bond_order": 0.75, "charge": -0.92, "hydrogen_bonds_accepted": 0, "angle_from_the_leaving_atom": 105}, {"atoms": "Si2–O4", "group": "OH", "length_ang": 1.633, "bond_order": 0.75, "charge": -0.91, "hydrogen_bonds_accepted": 0, "angle_from_the_leaving_atom": 112}], "highest_filled_eV": -11.136, "lowest_empty_eV": 0.59}, "etchant_with_its_waters": {"molecules": "H₃O⁺ + 4 H₂O", "highest_filled_eV": -11.973}}, "mechanism": "associative: the centre takes a new group, and the bond breaks afterwards", "lowest_path_found": [{"point": "the reactants' complex", "molecules": "Si₂H₆O₄ + H₃O⁺ + 4 H₂O", "energy_without_thermal_terms_by_ωB97M-V_kJ_per_mol": -41.4, "centre": "Si2", "centre's_charge": 1.95, "centre's_neighbours": [{"atoms": "Si2–O5", "group": "O(Si), which leaves", "length_ang": 1.619, "bond_order": 0.73, "charge": -1.02, "hydrogen_bonds_accepted": 0}, {"atoms": "Si2–O1", "group": "OH", "length_ang": 1.65, "bond_order": 0.71, "charge": -0.89, "hydrogen_bonds_accepted": 1, "angle_from_the_leaving_atom": 111}, {"atoms": "Si2–O3", "group": "OH", "length_ang": 1.624, "bond_order": 0.79, "charge": -0.92, "hydrogen_bonds_accepted": 0, "angle_from_the_leaving_atom": 106}, {"atoms": "Si2–O4", "group": "OH", "length_ang": 1.63, "bond_order": 0.75, "charge": -0.91, "hydrogen_bonds_accepted": 1, "angle_from_the_leaving_atom": 112}]}, {"point": "saddle 1", "what": "Between the two ends of its descents, Si2–O8 forms.", "unstable_mode_per_cm": "136i", "that_mode_mostly_changes": ["Si2–O8"], "free_energy_at_25_C_kJ_per_mol": {"ωB97M-V": 61.6, "PBE0-D3(BJ)": 64.8, "r²SCAN-D4": 61.0, "LC-ωPBE-D3(BJ)": 66.6, "ωB97M-V in C-PCM": 64.3}, "energy_without_thermal_terms_by_ωB97M-V_kJ_per_mol": -5.9, "note": "By ωB97M-V, with the thermal terms, it lies under a neighbouring minimum, and so is no barrier from that side.", "centre": "Si2", "centre's_charge": 1.91, "centre's_neighbours": [{"atoms": "Si2–O5", "group": "O(Si), which leaves", "length_ang": 1.663, "bond_order": 0.66, "charge": -1.03, "hydrogen_bonds_accepted": 0}, {"atoms": "Si2–O1", "group": "OH", "length_ang": 1.644, "bond_order": 0.75, "charge": -0.91, "hydrogen_bonds_accepted": 0, "angle_from_the_leaving_atom": 99}, {"atoms": "Si2–O3", "group": "OH", "length_ang": 1.648, "bond_order": 0.74, "charge": -0.91, "hydrogen_bonds_accepted": 0, "angle_from_the_leaving_atom": 102}, {"atoms": "Si2–O4", "group": "OH", "length_ang": 1.671, "bond_order": 0.67, "charge": -0.85, "hydrogen_bonds_accepted": 1, "angle_from_the_leaving_atom": 99}, {"atoms": "Si2–O8", "group": "OH₂", "length_ang": 2.31, "bond_order": 0.2, "charge": -0.75, "hydrogen_bonds_accepted": 0, "angle_from_the_leaving_atom": 179}]}, {"point": "intermediate 1", "what": "an adduct", "molecules": "Si₂H₈O₅ + H₃O⁺ + 3 H₂O", "free_energy_at_25_C_kJ_per_mol": {"ωB97M-V": 61.8, "PBE0-D3(BJ)": 63.1, "r²SCAN-D4": 59.0, "LC-ωPBE-D3(BJ)": 64.2, "ωB97M-V in C-PCM": 68.3}, "energy_without_thermal_terms_by_ωB97M-V_kJ_per_mol": -11.8, "centre": "Si2", "centre's_charge": 1.89, "centre's_neighbours": [{"atoms": "Si2–O5", "group": "O(Si), which leaves", "length_ang": 1.702, "bond_order": 0.61, "charge": -1.04, "hydrogen_bonds_accepted": 0}, {"atoms": "Si2–O1", "group": "OH", "length_ang": 1.661, "bond_order": 0.72, "charge": -0.91, "hydrogen_bonds_accepted": 0, "angle_from_the_leaving_atom": 95}, {"atoms": "Si2–O3", "group": "OH", "length_ang": 1.664, "bond_order": 0.72, "charge": -0.92, "hydrogen_bonds_accepted": 0, "angle_from_the_leaving_atom": 97}, {"atoms": "Si2–O4", "group": "OH", "length_ang": 1.691, "bond_order": 0.65, "charge": -0.85, "hydrogen_bonds_accepted": 1, "angle_from_the_leaving_atom": 94}, {"atoms": "Si2–O8", "group": "OH₂", "length_ang": 1.977, "bond_order": 0.35, "charge": -0.7, "hydrogen_bonds_accepted": 0, "angle_from_the_leaving_atom": 179}]}, {"point": "saddle 2", "what": "Between the two ends of its descents, H25 moves from O10 to O5.", "unstable_mode_per_cm": "346i", "that_mode_mostly_changes": ["O10–H25", "O5–H25"], "free_energy_at_25_C_kJ_per_mol": {"ωB97M-V": 80.9, "PBE0-D3(BJ)": 79.4, "r²SCAN-D4": 73.8, "LC-ωPBE-D3(BJ)": 80.1, "ωB97M-V in C-PCM": 82.1}, "energy_without_thermal_terms_by_ωB97M-V_kJ_per_mol": 11.9, "note": "By ωB97M-V, with the thermal terms, it lies under a neighbouring minimum, and so is no barrier from that side.", "centre": "Si2", "centre's_charge": 1.89, "centre's_neighbours": [{"atoms": "Si2–O5", "group": "OH(Si), which leaves", "length_ang": 1.817, "bond_order": 0.46, "charge": -0.88, "hydrogen_bonds_accepted": 0}, {"atoms": "Si2–O1", "group": "OH", "length_ang": 1.649, "bond_order": 0.73, "charge": -0.89, "hydrogen_bonds_accepted": 0, "angle_from_the_leaving_atom": 89}, {"atoms": "Si2–O3", "group": "OH", "length_ang": 1.653, "bond_order": 0.74, "charge": -0.91, "hydrogen_bonds_accepted": 0, "angle_from_the_leaving_atom": 93}, {"atoms": "Si2–O4", "group": "OH", "length_ang": 1.665, "bond_order": 0.7, "charge": -0.88, "hydrogen_bonds_accepted": 1, "angle_from_the_leaving_atom": 91}, {"atoms": "Si2–O11", "group": "OH₂", "length_ang": 1.896, "bond_order": 0.41, "charge": -0.71, "hydrogen_bonds_accepted": 0, "angle_from_the_leaving_atom": 179}], "other_changing_bonds": [{"atoms": "O5–H25", "length_ang": 1.151, "bond_order": 0.47}, {"atoms": "O10–H25", "length_ang": 1.277, "bond_order": 0.36}]}, {"point": "intermediate 2", "what": "an adduct", "molecules": "Si₂H₉O₅⁺ + 4 H₂O", "free_energy_at_25_C_kJ_per_mol": {"ωB97M-V": 82.0, "PBE0-D3(BJ)": 81.3, "r²SCAN-D4": 76.7, "LC-ωPBE-D3(BJ)": 81.5, "ωB97M-V in C-PCM": 81.6}, "energy_without_thermal_terms_by_ωB97M-V_kJ_per_mol": 10.5, "centre": "Si2", "centre's_charge": 1.89, "centre's_neighbours": [{"atoms": "Si2–O5", "group": "OH(Si), which leaves", "length_ang": 1.844, "bond_order": 0.44, "charge": -0.85, "hydrogen_bonds_accepted": 0}, {"atoms": "Si2–O1", "group": "OH", "length_ang": 1.648, "bond_order": 0.73, "charge": -0.89, "hydrogen_bonds_accepted": 0, "angle_from_the_leaving_atom": 87}, {"atoms": "Si2–O3", "group": "OH", "length_ang": 1.651, "bond_order": 0.74, "charge": -0.91, "hydrogen_bonds_accepted": 0, "angle_from_the_leaving_atom": 92}, {"atoms": "Si2–O4", "group": "OH", "length_ang": 1.662, "bond_order": 0.7, "charge": -0.88, "hydrogen_bonds_accepted": 1, "angle_from_the_leaving_atom": 90}, {"atoms": "Si2–O11", "group": "OH₂", "length_ang": 1.872, "bond_order": 0.43, "charge": -0.71, "hydrogen_bonds_accepted": 0, "angle_from_the_leaving_atom": 178}]}, {"point": "saddle 3", "what": "Between the two ends of its descents, Si2–O5 breaks, H21 moves from O8 to O7 and H27 moves from O11 to O8.", "unstable_mode_per_cm": "516i", "that_mode_mostly_changes": ["O11–H27", "O8–H27"], "free_energy_at_25_C_kJ_per_mol": {"ωB97M-V": 83.1, "PBE0-D3(BJ)": 80.9, "r²SCAN-D4": 74.9, "LC-ωPBE-D3(BJ)": 82.1, "ωB97M-V in C-PCM": 83.3}, "energy_without_thermal_terms_by_ωB97M-V_kJ_per_mol": 17.0, "centre": "Si2", "centre's_charge": 1.89, "centre's_neighbours": [{"atoms": "Si2–O5", "group": "OH(Si), which leaves", "length_ang": 1.95, "bond_order": 0.36, "charge": -0.85, "hydrogen_bonds_accepted": 0}, {"atoms": "Si2–O1", "group": "OH", "length_ang": 1.651, "bond_order": 0.73, "charge": -0.89, "hydrogen_bonds_accepted": 0, "angle_from_the_leaving_atom": 84}, {"atoms": "Si2–O3", "group": "OH", "length_ang": 1.664, "bond_order": 0.7, "charge": -0.89, "hydrogen_bonds_accepted": 1, "angle_from_the_leaving_atom": 89}, {"atoms": "Si2–O4", "group": "OH", "length_ang": 1.653, "bond_order": 0.74, "charge": -0.91, "hydrogen_bonds_accepted": 0, "angle_from_the_leaving_atom": 89}, {"atoms": "Si2–O11", "group": "OH", "length_ang": 1.779, "bond_order": 0.51, "charge": -0.77, "hydrogen_bonds_accepted": 1, "angle_from_the_leaving_atom": 178}], "other_changing_bonds": [{"atoms": "O7–H21", "length_ang": 1.58, "bond_order": 0.17}, {"atoms": "O8–H27", "length_ang": 1.203, "bond_order": 0.42}, {"atoms": "O11–H27", "length_ang": 1.211, "bond_order": 0.41}]}, {"point": "the products' complex", "molecules": "SiH₄O₄ + SiH₄O + H₃O⁺ + 3 H₂O", "energy_without_thermal_terms_by_ωB97M-V_kJ_per_mol": -25.9, "centre": "Si2", "centre's_charge": 1.96, "centre's_neighbours": [{"atoms": "Si2–O5", "group": "OH(Si), which leaves", "length_ang": 4.492, "bond_order": 0, "charge": -0.88, "hydrogen_bonds_accepted": 1}, {"atoms": "Si2–O1", "group": "OH", "length_ang": 1.644, "bond_order": 0.72, "charge": -0.88, "hydrogen_bonds_accepted": 1}, {"atoms": "Si2–O3", "group": "OH", "length_ang": 1.619, "bond_order": 0.79, "charge": -0.93, "hydrogen_bonds_accepted": 0}, {"atoms": "Si2–O4", "group": "OH", "length_ang": 1.632, "bond_order": 0.77, "charge": -0.91, "hydrogen_bonds_accepted": 0}, {"atoms": "Si2–O10", "group": "OH", "length_ang": 1.647, "bond_order": 0.71, "charge": -0.89, "hydrogen_bonds_accepted": 1}]}], "barrier": {"range_over_the_methods_kJ_per_mol": 6.6, "that_range_as_percent_of_ωB97M-V's_barrier": 8, "by_ωB97M-V_it_runs": "from the separate reactants to saddle 3", "its_parts_by_ωB97M-V_kJ_per_mol": {"energy_in_a_vacuum": -22.2, "the_continuum": 39.2, "zero_point_energy": 5.8, "thermal_enthalpy": -5.6, "minus_T_times_entropy": 65.9}, "the_same_rise_by_the_structures'_B3LYP-D4_kJ_per_mol": 91.9}, "rates": [{"celsius": 25, "barrier_by_ωB97M-V_kJ_per_mol": 83.1, "log10_of_the_rate_per_second_with_1_mol_per_L_of_etchant": {"ωB97M-V": -1.8, "PBE0-D3(BJ)": -1.5, "r²SCAN-D4": -0.6, "LC-ωPBE-D3(BJ)": -1.6, "ωB97M-V in C-PCM": -1.8}, "log10_of_the_dilute_rate_constant_from_the_separate_reactants_by_ωB97M-V_L_per_mol_s": -1.8}, {"celsius": 80, "barrier_by_ωB97M-V_kJ_per_mol": 95.2, "log10_of_the_rate_per_second_with_1_mol_per_L_of_etchant": {"ωB97M-V": -1.2, "PBE0-D3(BJ)": -0.9, "r²SCAN-D4": -0.2, "LC-ωPBE-D3(BJ)": -1.1, "ωB97M-V in C-PCM": -1.2}}, {"celsius": 160, "barrier_by_ωB97M-V_kJ_per_mol": 112.6, "log10_of_the_rate_per_second_with_1_mol_per_L_of_etchant": {"ωB97M-V": -0.6, "PBE0-D3(BJ)": -0.4, "r²SCAN-D4": 0.3, "LC-ωPBE-D3(BJ)": -0.5, "ωB97M-V in C-PCM": -0.6}}], "another_path": {"mechanism": "associative: the centre takes a new group, and the bond breaks afterwards", "points": ["the reactants' complex", "saddle 1", "intermediate 1", "saddle 2", "intermediate 2", {"point": "saddle 4", "what": "Between the two ends of its descents, H27 moves from O11 to O8.", "unstable_mode_per_cm": "512i", "that_mode_mostly_changes": ["O11–H27", "O8–H27"], "free_energy_at_25_C_kJ_per_mol": {"ωB97M-V": 83.1, "PBE0-D3(BJ)": 80.2, "r²SCAN-D4": 74.1, "LC-ωPBE-D3(BJ)": 81.4, "ωB97M-V in C-PCM": 84.6}, "energy_without_thermal_terms_by_ωB97M-V_kJ_per_mol": 14.8, "note": "By ωB97M-V, with the thermal terms, it lies under a neighbouring minimum, and so is no barrier from that side.", "centre": "Si2", "centre's_charge": 1.89, "centre's_neighbours": [{"atoms": "Si2–O5", "group": "OH(Si), which leaves", "length_ang": 1.903, "bond_order": 0.39, "charge": -0.84, "hydrogen_bonds_accepted": 0}, {"atoms": "Si2–O1", "group": "OH", "length_ang": 1.654, "bond_order": 0.72, "charge": -0.89, "hydrogen_bonds_accepted": 0, "angle_from_the_leaving_atom": 85}, {"atoms": "Si2–O3", "group": "OH", "length_ang": 1.654, "bond_order": 0.74, "charge": -0.91, "hydrogen_bonds_accepted": 0, "angle_from_the_leaving_atom": 90}, {"atoms": "Si2–O4", "group": "OH", "length_ang": 1.669, "bond_order": 0.69, "charge": -0.88, "hydrogen_bonds_accepted": 1, "angle_from_the_leaving_atom": 87}, {"atoms": "Si2–O11", "group": "OH", "length_ang": 1.794, "bond_order": 0.51, "charge": -0.78, "hydrogen_bonds_accepted": 1, "angle_from_the_leaving_atom": 178}], "other_changing_bonds": [{"atoms": "O8–H27", "length_ang": 1.197, "bond_order": 0.43}, {"atoms": "O11–H27", "length_ang": 1.219, "bond_order": 0.41}]}, {"point": "intermediate 3", "what": "an adduct", "molecules": "Si₂H₈O₅ + H₃O⁺ + 3 H₂O", "free_energy_at_25_C_kJ_per_mol": {"ωB97M-V": 89.9, "PBE0-D3(BJ)": 89.1, "r²SCAN-D4": 83.8, "LC-ωPBE-D3(BJ)": 92.1, "ωB97M-V in C-PCM": 92.8}, "energy_without_thermal_terms_by_ωB97M-V_kJ_per_mol": 8.8, "centre": "Si2", "centre's_charge": 1.88, "centre's_neighbours": [{"atoms": "Si2–O5", "group": "OH(Si), which leaves", "length_ang": 1.976, "bond_order": 0.34, "charge": -0.84, "hydrogen_bonds_accepted": 0}, {"atoms": "Si2–O1", "group": "OH", "length_ang": 1.658, "bond_order": 0.72, "charge": -0.89, "hydrogen_bonds_accepted": 0, "angle_from_the_leaving_atom": 82}, {"atoms": "Si2–O3", "group": "OH", "length_ang": 1.683, "bond_order": 0.67, "charge": -0.86, "hydrogen_bonds_accepted": 1, "angle_from_the_leaving_atom": 86}, {"atoms": "Si2–O4", "group": "OH", "length_ang": 1.674, "bond_order": 0.69, "charge": -0.88, "hydrogen_bonds_accepted": 1, "angle_from_the_leaving_atom": 85}, {"atoms": "Si2–O11", "group": "OH", "length_ang": 1.719, "bond_order": 0.62, "charge": -0.9, "hydrogen_bonds_accepted": 1, "angle_from_the_leaving_atom": 178}]}, {"point": "saddle 5", "what": "Between the two ends of its descents, Si2–O5 breaks.", "unstable_mode_per_cm": "143i", "that_mode_mostly_changes": ["Si2–O5"], "free_energy_at_25_C_kJ_per_mol": {"ωB97M-V": 88.7, "PBE0-D3(BJ)": 89.7, "r²SCAN-D4": 84.8, "LC-ωPBE-D3(BJ)": 93.5, "ωB97M-V in C-PCM": 90.9}, "energy_without_thermal_terms_by_ωB97M-V_kJ_per_mol": 11.0, "note": "By ωB97M-V, with the thermal terms, it lies under a neighbouring minimum, and so is no barrier from that side.", "centre": "Si2", "centre's_charge": 1.9, "centre's_neighbours": [{"atoms": "Si2–O5", "group": "OH(Si), which leaves", "length_ang": 2.216, "bond_order": 0.23, "charge": -0.86, "hydrogen_bonds_accepted": 0}, {"atoms": "Si2–O1", "group": "OH", "length_ang": 1.645, "bond_order": 0.74, "charge": -0.89, "hydrogen_bonds_accepted": 0, "angle_from_the_leaving_atom": 79}, {"atoms": "Si2–O3", "group": "OH", "length_ang": 1.666, "bond_order": 0.69, "charge": -0.86, "hydrogen_bonds_accepted": 1, "angle_from_the_leaving_atom": 82}, {"atoms": "Si2–O4", "group": "OH", "length_ang": 1.661, "bond_order": 0.7, "charge": -0.88, "hydrogen_bonds_accepted": 1, "angle_from_the_leaving_atom": 81}, {"atoms": "Si2–O11", "group": "OH", "length_ang": 1.69, "bond_order": 0.66, "charge": -0.89, "hydrogen_bonds_accepted": 1, "angle_from_the_leaving_atom": 178}]}, "the products' complex"], "barrier_at_25_C_kJ_per_mol": {"ωB97M-V": 89.9, "PBE0-D3(BJ)": 89.7, "r²SCAN-D4": 84.8, "LC-ωPBE-D3(BJ)": 93.5, "ωB97M-V in C-PCM": 92.8}}, "net_reaction": {"about": "That bond's reaction with the neutral reagent, between separate molecules in the continuum with no explicit water, each at 1 mol/L but for water, which is pure. Against eight measured equilibria, ωB97M-V's net reactions are 28 kJ/mol (109%) too favourable for the four in which HF replaces a borate's OH, and 6 (47%) off on average for the rest.", "smiles": "O + O[Si](O)(O)O[SiH3] >> O[SiH3] + O[Si](O)(O)O", "free_energy_at_25_C_kJ_per_mol": {"ωB97M-V": 4.7, "PBE0-D3(BJ)": 5.0, "r²SCAN-D4": 3.9, "LC-ωPBE-D3(BJ)": 6.6, "CCSD(T)": 7.1, "ωB97M-V in C-PCM": 5.4}, "energy_without_thermal_terms_by_ωB97M-V_kJ_per_mol": 17.2}, "other_saddles_or_held_points": {"about": "These are the structures' own B3LYP-D4 energies, with no thermal terms, above the reactants' complex. None is on the paths above.", "list": [{"between": ["the products' complex", "intermediate 1"], "is_a_saddle": true, "energy_kJ_per_mol": 80.6, "changing_bonds_ang": ["Si–O 2.22", "O–H 1.05", "O–H 1.57", "O–H 1.47"]}]}, "starts_in_the_search": 9256, "series": ["Si–OSiH₃, with OH or F on the centre, in which what changes is the number of F groups on the centre", "Si–OSiH₃, with OH or OSiH₃ on the centre, in which what changes is the number of OSiH₃ groups on the centre", "Si(OH)₂–OSiH₃, with OH or O⁻ on the centre, in which what changes is the number of O⁻ groups on the centre", "Si(OH)₃ bound to another Si through O, in which what changes is the group that leaves", "Si–OSiH₃, with OH or CH₃ on the centre, in which what changes is the number of CH₃ groups on the centre", "Si–OSiH₃, with OH or H on the centre, in which what changes is the number of H groups on the centre", "Si–OSiH₃, with OH or NH₂ on the centre, in which what changes is the number of NH₂ groups on the centre", "Si(OH)₃ bound to SiH₃ through a bridge, in which what changes is the bridge", "Si(OH)₃–OSiH₃ with each etchant"], "structures_ang": {"the separate cluster": ["O -1.291 1.929 0.038", "Si -0.788 0.436 0.470", "O 0.247 0.451 1.739", "O -2.203 -0.311 0.795", "O 0.019 -0.307 -0.720", "Si 1.414 -0.958 -1.309", "H -0.630 2.605 -0.171", "H -0.037 0.858 2.571", "H -2.192 -1.245 1.052", "H 2.207 0.100 -1.977", "H 2.203 -1.549 -0.201", "H 1.050 -2.008 -2.287"], "the reactants' complex": ["O 0.927 0.963 0.969", "Si 1.114 -0.606 0.491", "O 0.320 -1.643 1.455", "O 0.538 -0.672 -1.033", "O 2.672 -1.044 0.560", "Si 4.165 -1.098 -0.135", "O -1.176 2.280 -0.180", "O 0.227 1.519 -2.478", "O -2.162 -0.840 2.346", "O -2.864 0.350 0.115", "O -2.044 -1.421 -1.501", "H 1.281 1.244 1.827", "H -0.581 -1.399 1.772", "H 0.525 0.153 -1.604", "H 4.889 -2.262 0.425", "H 4.900 0.150 0.179", "H 4.032 -1.243 -1.604", "H -0.407 1.963 0.353", "H -1.415 3.154 0.166", "H -2.243 1.155 0.003", "H 1.015 2.065 -2.625", "H -0.299 2.002 -1.805", "H -2.093 -0.263 3.125", "H -2.766 -1.555 2.609", "H -2.582 -0.357 -0.595", "H -2.649 -0.065 1.011", "H -1.070 -1.267 -1.413", "H -2.253 -1.261 -2.435"], "saddle 1": ["O 2.163 0.148 1.302", "Si 0.954 1.066 0.671", "O -0.235 1.613 1.673", "O 0.449 0.703 -0.880", "O 1.810 2.457 0.355", "Si 3.314 3.092 0.519", "O 0.277 -3.162 -0.472", "O -0.239 -0.859 1.129", "O -3.077 -1.193 -1.721", "O -0.580 -1.315 -2.104", "O -2.955 -0.349 0.871", "H 1.915 -0.710 1.675", "H -0.185 2.565 1.852", "H 0.777 1.331 -1.543", "H 3.712 3.146 1.948", "H 3.288 4.468 -0.032", "H 4.312 2.286 -0.229", "H -0.261 -2.116 -1.580", "H 1.184 -3.483 -0.604", "H -0.265 -3.955 -0.329", "H -1.210 -0.714 1.052", "H -0.042 -1.667 0.612", "H -3.148 -0.843 -0.797", "H -3.522 -0.541 -2.286", "H -1.614 -1.260 -1.987", "H -0.183 -0.510 -1.620", "H -3.538 -0.798 1.505", "H -3.104 0.600 1.020"], "intermediate 1": ["O 2.144 0.087 1.207", "Si 0.829 0.956 0.683", "O -0.250 1.642 1.748", "O 0.313 0.756 -0.914", "O 1.718 2.370 0.357", "Si 3.258 2.891 0.527", "O 0.378 -2.947 -0.350", "O -0.237 -0.667 1.057", "O -3.085 -1.280 -1.738", "O -0.584 -1.285 -2.151", "O -2.904 -0.355 0.839", "H 1.988 -0.791 1.581", "H -0.095 2.590 1.873", "H 0.670 1.433 -1.511", "H 3.700 2.849 1.945", "H 3.319 4.298 0.056", "H 4.205 2.082 -0.284", "H -0.227 -2.040 -1.593", "H 1.313 -3.200 -0.420", "H -0.101 -3.761 -0.126", "H -1.225 -0.559 0.995", "H -0.002 -1.506 0.589", "H -3.145 -0.912 -0.823", "H -3.569 -0.660 -2.306", "H -1.617 -1.284 -2.030", "H -0.233 -0.439 -1.682", "H -3.416 -0.843 1.504", "H -3.145 0.577 0.968"], "saddle 2": ["O 0.144 -2.304 -1.662", "Si 0.068 -1.108 -0.530", "O -1.090 -1.114 0.650", "O 1.203 0.110 -0.506", "O -0.963 -0.148 -1.678", "Si -1.230 -0.467 -3.318", "O 0.290 2.450 0.630", "O 1.743 -0.989 2.827", "O 0.233 1.218 3.115", "O -1.861 1.939 -0.826", "O 1.177 -2.111 0.634", "H 0.776 -3.029 -1.551", "H -1.938 -0.705 0.424", "H 2.047 -0.081 -0.070", "H -1.988 0.712 -3.794", "H -2.042 -1.689 -3.480", "H 0.057 -0.570 -4.033", "H 0.766 1.715 0.176", "H -2.640 1.782 -0.267", "H 0.813 3.252 0.474", "H 2.676 -0.724 2.851", "H 1.218 -0.149 2.944", "H 0.260 1.756 2.289", "H 0.531 1.814 3.819", "H -1.410 0.833 -1.276", "H -1.139 2.286 -0.224", "H 1.415 -1.661 1.544", "H 0.884 -3.016 0.838"], "intermediate 2": ["O 0.252 -2.270 -1.625", "Si 0.155 -1.080 -0.490", "O -1.014 -1.101 0.676", "O 1.227 0.190 -0.500", "O -0.928 -0.168 -1.672", "Si -1.202 -0.546 -3.307", "O 0.238 2.488 0.675", "O 1.867 -0.868 2.821", "O 0.316 1.296 3.170", "O -1.913 1.942 -0.841", "O 1.290 -2.017 0.666", "H 0.910 -2.973 -1.527", "H -1.877 -0.734 0.437", "H 2.089 0.045 -0.082", "H -2.011 0.592 -3.796", "H -1.966 -1.803 -3.414", "H 0.084 -0.614 -4.025", "H 0.729 1.776 0.201", "H -2.701 1.778 -0.297", "H 0.742 3.305 0.535", "H 2.786 -0.557 2.823", "H 1.301 -0.055 2.952", "H -0.591 1.028 3.385", "H 0.244 1.779 2.313", "H -1.378 0.745 -1.311", "H -1.218 2.296 -0.224", "H 1.540 -1.544 1.572", "H 1.031 -2.929 0.884"], "saddle 3": ["O 0.330 2.558 -1.035", "Si 0.392 1.036 -0.399", "O -0.288 0.708 1.084", "O 0.924 -0.229 -1.321", "O -1.374 0.845 -1.204", "Si -2.267 2.003 -2.058", "O 2.008 -2.668 1.480", "O 2.673 -0.252 2.159", "O -0.671 -2.073 1.309", "O -2.284 -1.498 -0.859", "O 1.980 1.225 0.379", "H 1.032 3.175 -0.783", "H -1.241 0.868 1.151", "H 0.316 -0.572 -1.991", "H -2.538 3.167 -1.192", "H -1.545 2.392 -3.285", "H -3.530 1.312 -2.402", "H 2.343 -2.912 0.603", "H -1.794 -1.835 -0.068", "H 1.030 -2.577 1.372", "H 2.469 -1.212 1.887", "H 3.634 -0.188 2.285", "H -0.507 -1.111 1.423", "H -1.135 -2.355 2.113", "H -1.797 -0.097 -1.076", "H -3.223 -1.514 -0.614", "H 2.335 0.485 1.270", "H 2.732 1.318 -0.228"], "the products' complex": ["O -0.586 1.154 1.529", "Si -1.784 1.377 0.426", "O -2.461 -0.008 -0.070", "O -3.040 2.237 1.014", "O 0.890 -2.224 0.188", "Si 0.480 -2.749 1.712", "O -0.893 -1.533 -1.656", "O 0.685 0.614 -2.341", "O 2.364 -0.222 -0.560", "O -0.978 2.182 -0.765", "O 2.116 1.487 1.294", "H -0.728 0.521 2.250", "H -1.941 -0.615 -0.657", "H -2.869 3.082 1.457", "H -0.197 -4.066 1.635", "H -0.420 -1.778 2.383", "H 1.752 -2.862 2.459", "H -0.364 -0.861 -2.146", "H -1.261 -2.139 -2.318", "H 0.173 -2.085 -0.494", "H 0.972 1.011 -3.179", "H 0.138 1.289 -1.875", "H 1.783 0.131 -1.320", "H 1.868 -1.037 -0.211", "H 2.318 0.496 0.192", "H -1.499 2.724 -1.378", "H 1.135 1.486 1.409", "H 2.350 2.388 1.022"], "saddle 4": ["O 0.174 -2.354 -1.490", "Si 0.113 -1.141 -0.366", "O -1.118 -1.071 0.737", "O 1.154 0.160 -0.471", "O -0.980 -0.252 -1.646", "Si -1.142 -0.656 -3.285", "O 0.148 2.429 0.719", "O 1.939 -0.802 2.780", "O 0.425 1.261 3.193", "O -2.029 1.883 -0.807", "O 1.194 -1.969 0.801", "H 0.822 -3.061 -1.358", "H -1.969 -0.729 0.429", "H 2.014 0.049 -0.038", "H -1.905 0.479 -3.853", "H -1.906 -1.908 -3.432", "H 0.189 -0.743 -3.916", "H 0.654 3.243 0.575", "H -1.314 2.263 -0.236", "H 0.625 1.719 0.227", "H 2.846 -0.478 2.646", "H 1.350 0.016 2.940", "H 0.278 1.739 2.338", "H -0.456 0.982 3.486", "H -1.421 0.647 -1.338", "H -2.183 2.534 -1.510", "H 1.574 -1.379 1.798", "H 0.923 -2.860 1.076"], "intermediate 3": ["O 0.095 -2.190 -1.672", "Si 0.262 -1.070 -0.462", "O -0.953 -0.921 0.693", "O 1.309 0.230 -0.597", "O -0.912 -0.019 -1.654", "Si -1.281 -0.376 -3.265", "O 0.474 2.396 0.934", "O 2.046 -0.697 2.877", "O -0.120 0.584 2.689", "O -1.678 2.258 -0.778", "O 1.327 -1.946 0.564", "H 0.659 -2.975 -1.613", "H -1.809 -0.593 0.377", "H 2.179 0.054 -0.206", "H -2.020 0.817 -3.742", "H -2.150 -1.566 -3.347", "H -0.043 -0.547 -4.050", "H 0.926 1.767 0.322", "H -2.522 2.190 -0.303", "H 1.085 3.133 1.084", "H 2.107 -1.331 3.609", "H 0.783 0.099 2.895", "H -0.564 -0.026 2.014", "H 0.121 1.407 2.141", "H -1.225 0.898 -1.302", "H -1.007 2.490 -0.096", "H 1.882 -1.237 2.059", "H 1.030 -2.829 0.828"], "saddle 5": ["O 0.120 -2.195 -1.645", "Si 0.349 -1.148 -0.397", "O -0.907 -0.958 0.681", "O 1.304 0.194 -0.609", "O -1.010 0.018 -1.703", "Si -1.352 -0.348 -3.299", "O 0.485 2.371 0.928", "O 2.023 -0.700 2.980", "O -0.132 0.592 2.693", "O -1.698 2.365 -0.775", "O 1.414 -1.989 0.611", "H 0.682 -2.984 -1.655", "H -1.742 -0.636 0.308", "H 2.221 0.066 -0.317", "H -2.119 0.804 -3.835", "H -2.178 -1.571 -3.383", "H -0.104 -0.510 -4.075", "H 0.921 1.736 0.311", "H -2.536 2.327 -0.288", "H 1.117 3.090 1.084", "H 2.042 -1.323 3.724", "H 0.760 0.104 2.930", "H -0.571 -0.025 2.029", "H 0.126 1.402 2.128", "H -1.288 0.926 -1.357", "H -1.007 2.536 -0.095", "H 1.917 -1.253 2.166", "H 1.163 -2.891 0.860"]}, "run_times": ["search by a learned potential (OrbMol-v2) plus a model of solvation (28 atoms): 662 s on 32 vCPUs (AMD EPYC).", "convergence of saddles, with the descents to their ends, by B3LYP-D4 in C-PCM water, in PySCF, 8 runs (28 atoms): 398 to 1,206 s each on 8 vCPUs (AMD EPYC, Intel Xeon).", "relaxation of the lowest candidates by B3LYP-D4 in C-PCM water, in PySCF, 6 runs (28 atoms): 43 to 510 s each on 8 vCPUs (AMD EPYC, Intel Xeon).", "vibrations by B3LYP-D4 in C-PCM water, in PySCF, 10 runs (28 atoms): 847 to 1,237 s each on 16 vCPUs (AMD EPYC, Intel Xeon).", "def2-TZVPD single points in PySCF, in four functionals in SMD water, and in ωB97M-V also in C-PCM and a vacuum, 16 runs (3 to 28 atoms): 18 to 1,455 s each on 4 vCPUs (AMD EPYC, Intel Xeon).", "search by a learned potential (OrbMol-v2) plus a model of solvation, 2 runs (12 to 16 atoms): 74 to 562 s each on 16 vCPUs (AMD EPYC).", "relaxation of the lowest candidates by B3LYP-D4 in C-PCM water, in PySCF, 5 runs (3 to 16 atoms): 17 to 195 s each on 4 vCPUs (AMD EPYC).", "vibrations by B3LYP-D4 in C-PCM water, in PySCF, 5 runs (3 to 16 atoms): 7 to 362 s each on 4 vCPUs (AMD EPYC).", "search by a learned potential (OrbMol-v2) plus a model of solvation, 3 runs (3 to 9 atoms): 10 to 208 s each on 4 vCPUs (AMD EPYC)."]}